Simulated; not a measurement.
{"formula": "Y2CuGe2O8", "space_group": "Cm", "property": "relaxed structure and formation energy", "method": {"name": "r²SCAN+U (U = 3 eV on Cu)", "program": "dft", "known_error": "On oxides, oxysalts and halides of mono- and divalent Cu in our tests, each left out of the fit of its elements' energies, it missed measured formation enthalpies by 0.02 eV per atom on average. Its competing phases and elements may have used one too. Put on one zero, their energies agreed within 0.13 meV per atom in nine of ten, but about one magnetic run in fifty ended in another state."}, "notes": ["A learned potential took the relaxation's first steps, and DFT finished it. No distortion of lower symmetry was looked for, except any that an order of spins or orbitals brings, so the crystal may be unstable against one.", "The hull is built from a list of measured and predicted phases of these elements, in the same method. Most of those were relaxed by a learned potential and then loosely by DFT, which in a few left the potential's cell as it was.", "The energies of the metals with a U, and of O₂, F₂ and Cl₂, each have a shift that is fitted to measured formation enthalpies.", "A label such as Y1 counts that element's sites, in the structure's order.", "Our list of phases has no other structure of this formula, so none was compared.", "Its gap is called direct or indirect in the zone of the magnetic cell, which is twice as large as the crystal's primitive cell and folds its bands.", "In our tests on ten oxides and oxychlorides of divalent Cu, the gap in r²SCAN with a U missed measured ones by 0.4 eV on average, and was from 1.0 too narrow to 0.4 too wide.", "r²SCAN+U can choose the wrong magnetic order, or give one to a crystal that really has none."], "caution": "Some of these results are doubtful; see the notes after them.", "values": {"formation_energy_eV_per_atom": -2.617, "energy_above_hull_meV_per_atom": 3, "band_gap_eV": 2.44, "gap_is_direct": true, "least_direct_gap_eV": 2.44, "density_g_per_cm3": 5.53, "volume_Å3_per_atom": 11.89, "magnetic_order": "antiferromagnetic", "kind_of_order_is_decided_in_this_method": true, "net_moment_μB_per_formula_unit": 0.0, "dimensions_of_bonding": 3, "is_polar": true, "nearest_neighbours_Å": {"Ge–O": 1.75, "Cu–O": 1.88, "Y–O": 2.23}, "neighbours": {"Y1 and Y2": "8 O at 2.23 to 2.80 Å", "Cu": "6 O (4 at 1.88 to 2.07 and 2 at 2.39 to 2.65 Å)", "Ge1 and Ge2": "4 O at 1.75 to 1.78 Å [GeO₄ tetrahedron, angles 102 to 113°]", "Ge3": "5 O at 1.76 to 1.94 Å [GeO₅ trigonal bipyramid]", "O1, O2, O3 and O4": "1 Ge at 1.75 to 1.77 Å and 2 Y at 2.26 to 2.29 Å", "O5, O8 and O9": "1 Ge at 1.79 to 1.93 Å, 1 Cu at 1.88 to 2.07 Å (Ge–O–Cu 96 to 98°) and 2 Y at 2.23 to 2.43 Å", "O6": "1 Ge at 1.77 Å, 1 Cu at 1.95 Å (Ge–O–Cu 114°) and 2 Y at 2.52 and 2.80 Å", "O7": "2 Ge at 1.78 and 1.94 Å (117° apart) and 2 Y at 2.61 and 2.71 Å", "O10": "1 Ge at 1.76 Å, 2 Y at 2.38 and 2.49 Å and 2 Cu at 2.39 and 2.65 Å"}, "shortest_distances_of_other_pairs_Å": {"Cu–Ge": 2.85, "Y–Cu": 3.1, "Ge–Ge": 3.18, "Y–Ge": 3.22, "Y–Y": 3.58}, "lowest_mixture_of_other_formulas": [{"formula": "Y2Ge2O7", "space_group": "Fd-3m", "share_of_atoms": 0.846, "formation_energy_eV_per_atom": -2.948, "structure_is_from": "the Materials Project"}, {"formula": "CuO", "space_group": "C2/c", "share_of_atoms": 0.154, "formation_energy_eV_per_atom": -0.813, "structure_is_from": "the Materials Project"}], "energy_above_that_mixture_meV_per_atom": 3}, "structure": {"cell": {"a": 9.49, "b": 15.013, "c": 5.099, "beta": 121.7}, "sites": [["Y", "4b", 0, 0.1191, 0], ["Y", "4b", 0.0027, 0.38, 0.4882], ["Cu", "4b", 0.2081, 0.2927, 0.1859], ["Ge", "2a", 0.245, 0, 0.7842], ["Ge", "2a", 0.741, 0, 0.1908], ["Ge", "4b", 0.2577, 0.2107, 0.7315], ["O", "2a", 0.0711, 0, 0.8215], ["O", "2a", 0.4154, 0, 0.1631], ["O", "2a", 0.5756, 0, 0.8015], ["O", "2a", 0.9169, 0, 0.1559], ["O", "4b", 0.0846, 0.2412, 0.3626], ["O", "4b", 0.2345, 0.4061, 0.3938], ["O", "4b", 0.2442, 0.0925, 0.5645], ["O", "4b", 0.2484, 0.1694, 0.0526], ["O", "4b", 0.2549, 0.328, 0.8852], ["O", "4b", 0.4413, 0.2339, 0.7371]], "relaxed_in": "r²SCAN+U (U = 3 eV on Cu)", "before_relaxation": {"source": "a guess, made by putting other elements into another crystal's structure, and relaxing or resizing it with learned potentials", "space_group": "Cm", "cell": {"a": 9.501, "b": 14.954, "c": 5.09, "beta": 121.12}, "sites": [["Y", "4b", 0, 0.12, 0], ["Y", "4b", 0.0004, 0.3796, 0.491], ["Cu", "4b", 0.2081, 0.2932, 0.1908], ["Ge", "2a", 0.2467, 0, 0.7871], ["Ge", "2a", 0.7406, 0, 0.1902], ["Ge", "4b", 0.2564, 0.2113, 0.7307], ["O", "2a", 0.0718, 0, 0.8211], ["O", "2a", 0.4142, 0, 0.1646], ["O", "2a", 0.5759, 0, 0.8041], ["O", "2a", 0.9168, 0, 0.1563], ["O", "4b", 0.0827, 0.2408, 0.3656], ["O", "4b", 0.2335, 0.4061, 0.3952], ["O", "4b", 0.2471, 0.0926, 0.5659], ["O", "4b", 0.2484, 0.1695, 0.0534], ["O", "4b", 0.2528, 0.3288, 0.8863], ["O", "4b", 0.4389, 0.2359, 0.7365]]}}, "notes_on_the_results": {"notes": ["Through its 8 O, Y1 shares a face with 1 Cu, edges with 3 Y, 1 Cu and 2 Ge, and corners with 2 Y, 1 Cu and 5 Ge. Through its 8 O, Y2 shares edges with 3 Y, 3 Cu and 2 Ge, and corners with 2 Y and 5 Ge. Through its 6 O, Cu shares a face with 1 Y, edges with 4 Y and 2 Ge, and corners with 1 Y, 2 Cu (Cu–O–Cu 161°) and 2 Ge. Through its 4 O, Ge1 shares corners with 8 Y and 2 Ge (Ge–O–Ge 117°). Through its 4 O, Ge2 shares corners with 8 Y and 2 Cu. Through its 5 O, Ge3 shares edges with 4 Y and 2 Cu, and corners with 2 Y, 1 Cu and 1 Ge (Ge–O–Ge 117°).", "The formation energy is relative to hcp Y (ferromagnetic in r²SCAN, unlike the real metal; the moments lower that metal by about 40 meV per Y atom), Cu's fitted energy, diamond Ge and O₂'s fitted energy.", "The relaxed crystal is itself among the listed phases, one built by analogy with a form of Gd₂CuGe₂O₈.", "Occupations of the d shells' natural orbitals, out of 1 for each spin, with U = 3 eV on Cu: Cu, majority 1.00 × 3, 0.99 × 2 and minority 1.00 × 3, 0.99, 0.35.", "The electrons with a U may settle in several states, and this is the lowest that a search found in this cell."]}, "run_times": {"relaxation_and_ground_state": ["The learned potential PET-MAD, first guess at the structure, which DFT may not use (26 atoms): 13 s on 4 vCPUs (Intel Xeon).", "r²SCAN+U single point, 19 runs (spin-polarised): from 13 s (26 atoms, 24 k-points, light settings) to 96 s (52 atoms, 64 k-points) on 16 vCPUs (AMD EPYC), summing to 9.3 min.", "r²SCAN+U single point, 4 runs (26 atoms, 24 k-points, light settings): from 17 s to 35 s (spin-polarised) on 4 vCPUs (AMD EPYC), summing to 1.9 min.", "r²SCAN+U search for the lowest filling of the orbitals, 2 runs (spin-polarised, light settings): 51 s (52 atoms, 5 k-points) and 58 s (26 atoms, 9 k-points) on 4 vCPUs (AMD EPYC).", "r²SCAN+U relaxation (26 atoms, 45 k-points, spin-polarised, 6 steps): 39 s on 16 vCPUs (AMD EPYC).", "r²SCAN+U single point with band energies, 2 runs (52 atoms, 64 k-points, spin-polarised): 2.5 min (bands at 39 k-points) and 3.5 min (bands at 56 k-points) on 16 vCPUs (AMD EPYC).", "Together these used 4.5 vCPU-hours."]}}